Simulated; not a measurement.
{"formula": "BaCuSn2", "space_group": "Cmmm", "property": "Mössbauer parameters", "of": {"nucleus": "119Sn"}, "method": {"name": "r²SCAN", "program": "dft", "known_error": "In our tests its isomer shifts missed 27 measured ones by 0.12 mm/s on average, and its splittings were typically a quarter off, and too large for tin(II)."}, "notes": ["The parameters are for atoms at rest. Velocities are for the γ ray of 23.87 keV. The splitting has the sign of eQVzz, for the excited level's tabulated quadrupole moment Q of −132 mb (Stone, IAEA, INDC(NDS)-0833, 2021). A site's number counts its element's sites in the structure's order.", "The isomer shift is against CaSnO₃ or SnO₂, from the density at the nucleus by a straight line that is fitted to the measured shifts of 27 sites. How well it ranks similar crystals hasn't been tested.", "Spin–orbit coupling is left out, which can move the gradients at and beside Sn. In our tests it moved some heavy elements' by next to nothing, and Bi's in Bi₂Se₃ by over half.", "Where the asymmetry is near 1, the signs and Vzz's axis say little."], "structure": {"cell": {"a": 4.609, "b": 19.567, "c": 4.917}, "sites": [["Ba", "4i", 0, 0.3561, 0], ["Cu", "4j", 0, 0.0723, 0.5], ["Sn", "2a", 0, 0, 0], ["Sn", "2c", 0.5, 0, 0.5], ["Sn", "4j", 0, 0.2069, 0.5]], "relaxed_in": "r²SCAN", "starting_structure": "a calculated one from the Alexandria database"}, "values": {"sites": {"Sn1": {"isomer_shift_mm_per_s": 2.28, "quadrupole_splitting_mm_per_s": 1.9, "Vzz_1e21_V_per_m2": -23.0, "asymmetry": 0.06, "Vzz_axis": "along b"}, "Sn2": {"isomer_shift_mm_per_s": 2.09, "quadrupole_splitting_mm_per_s": -1.92, "Vzz_1e21_V_per_m2": 20.7, "asymmetry": 0.89, "Vzz_axis": "along c"}, "Sn3": {"isomer_shift_mm_per_s": 1.99, "quadrupole_splitting_mm_per_s": 0.87, "Vzz_1e21_V_per_m2": 9.13, "asymmetry": 0.99}}, "mean_isomer_shift_mm_per_s": 2.09}, "ground_state": {"method": "r²SCAN", "program": "dft", "energy_above_hull_meV_per_atom": 70, "magnetic_order": "none"}, "notes_on_the_results": {"notes": ["At Sn3 the asymmetry is so near 1 that the quadrupole splitting and Vzz have no sign.", "By Löwdin's projections, Sn1's valence shell holds 1.53 s and 2.81 p electrons, of which the p orbital along the axis of Vzz holds 1.14 electrons, and the two across it 0.83 each on average; Sn2's valence shell holds 1.51 s and 2.92 p electrons, of which the p orbital along the axis of Vzz holds 0.77 electrons, and the two across it 1.08 each on average; Sn3's valence shell holds 1.37 s and 2.88 p electrons, of which the p orbital along the axis of Vzz holds 1.08 electrons, and the two across it 0.90 each on average. These counts move charge from anions to cations, so they compare only between sites with like neighbours, and to about 0.03 electron. In our tests such counts followed large changes of a gradient, but not always those of about 10%. In a few test crystals an s electron was worth about +3.6 mm/s of shift, and a p electron −0.4.", "The remaining notes are on the crystal's structure and ground state.", "Another structure of this formula, one from the Materials Project in space group Cmcm, lies 44 meV per atom below the crystal."]}, "run_times": {"this_property": ["r²SCAN single point with electric field gradients, 2 runs (8 atoms): 25 s (1,080 k-points) and 38 s (1,944 k-points) on 16 vCPUs (Intel Xeon).", "r²SCAN single point (8 atoms, 450 k-points): 26 s on 4 vCPUs (AMD EPYC).", "Together these used 19 vCPU-minutes."]}}